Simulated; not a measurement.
{"formula": "Eu2O2(SO4)", "space_group": "C2/c", "property": "sound speeds, the Debye temperature, and rough estimates of the thermal conductivity", "method": {"name": "Christoffel's equation for sound, starting from the crystal as relaxed in r²SCAN+D4", "program": "dft", "run_in": "r²SCAN+D4", "by_quantity": ["Debye temperature, longitudinal speed of sound, transverse speed of sound: r²SCAN+D4, from the elastic constants"], "in_general": "The elastic constants, from strained cells in the ground state's own method, give the speeds and the Debye temperature. Cahill's model gives the conductivity of a glass, and Slack's formula a rough one for the crystal, with no scattering calculated and the anharmonicity guessed from Poisson's ratio. In our test on 51 measured crystals, with r²SCAN's elastic constants, Slack's was typically off by a factor of 2.6, either way. The ground state's own program gives the stresses. Our own scripts fit the elastic constants to them, and apply the published formulas.", "caveats": ["The ground state's runs didn't search the filling of the open d or f shell, so a state of lower energy, perhaps with a gap, may have been missed."]}, "caution": "Some of these results are doubtful; see the notes after them.", "structure": {"cell": {"a": 13.808, "b": 4.169, "c": 8.083, "beta": 107.4}, "sites": [["Eu", "8f", 0.1681, 0.01, 0.0835], ["S", "4e", 0, 0.4481, 0.25], ["O", "8f", 0.0009, 0.2378, 0.3988], ["O", "8f", 0.0922, 0.3534, 0.7955], ["O", "8f", 0.2457, 0.4812, 0.6228]], "relaxed_in": "r²SCAN+D4", "starting_structure": "a measured one from the Crystallography Open Database"}, "values": {"longitudinal_sound_speed_of_a_polycrystal_in_km/s": 5.38, "shear_sound_speed_of_a_polycrystal_in_km/s": 2.76, "Debye_mean_of_the_sound_speeds_in_km/s": 3.07, "highest_sound_speed_in_any_direction_in_km/s": 5.69, "lowest_sound_speed_in_any_direction_in_km/s": 2.36, "acoustic_impedance_of_a_polycrystal_in_MRayl": 34.8, "Debye_temperature_from_the_elastic_constants_in_K": 396, "least_lattice_thermal_conductivity_at_300_K_by_Cahill's_model_in_W/(m_K)": 1.0, "lattice_thermal_conductivity_at_300_K_by_Slack's_formula_in_W/(m_K)": null}, "notes_on_the_results": {"notes": ["Sound, from the elastic constants by the DFT code's r²SCAN+D4: in a polycrystal 5.38 km/s lengthwise and 2.76 in shear, from a bulk modulus of 122 GPa, a shear modulus of 49.1 GPa and a density of 6.46 g/cm³. Its acoustic impedance is 34.8 MRayl.", "The three waves' speeds in km/s are 5.18, 2.68 and 2.48 along a; 5.51, 3.31 and 2.47 along b; 5.38, 3.27 and 2.94 along c. Over all directions they range from 2.36 to 5.69.", "Debye temperature: 396 K, from a mean speed of 3.07 km/s, which is over the single crystal's directions and weights the slowest waves most.", "Cahill's model gives 1.00 W/(m K) at 300 K for the conductivity that its lattice would have as a glass, which is roughly the least that it could have.", "In r²SCAN+D4 it is a metal, whose electrons carry and scatter heat, so Slack's estimate is left out.", "A strain moves atoms by up to 0.07 Å, so a constant may depend on the strain's size.", "A scan of these strained cells with the program dftd4 found no sharp step in D4."]}, "run_times": {"this_calculation": ["r²SCAN+D4 relaxation in a fixed cell for the elastic constants, 9 runs (18 atoms, 1,183 k-points, spin-polarised): from 12 min (5 steps) to 1.9 h (8 steps) on 16 vCPUs, summing to 6.7 h.", "r²SCAN+D4 single point for the elastic constants (18 atoms, 1,183 k-points, spin-polarised): 9.0 min on 16 vCPUs (Intel Xeon).", "dftd4, D4 dispersion coefficients under strain (18 atoms): 2 s on 4 vCPUs (AMD EPYC).", "Together these used 110 vCPU-hours."]}}